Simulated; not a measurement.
{"formula": "TiSnBi", "space_group": "Fddd", "property": "Mössbauer parameters", "of": {"nucleus": "119Sn"}, "method": {"name": "r²SCAN", "program": "dft", "known_error": "In our tests its isomer shifts missed 27 measured ones by 0.12 mm/s on average, and its splittings were typically a quarter off, and too large for tin(II)."}, "notes": ["The parameters are for atoms at rest. Velocities are for the γ ray of 23.87 keV. The splitting has the sign of eQVzz, for the excited level's tabulated quadrupole moment Q of −132 mb (Stone, IAEA, INDC(NDS)-0833, 2021).", "The isomer shift is against CaSnO₃ or SnO₂, from the density at the nucleus by a straight line that is fitted to the measured shifts of 27 sites. How well it ranks similar crystals hasn't been tested.", "Spin–orbit coupling is left out, which can move the gradients at and beside Sn and Bi. In our tests it moved some heavy elements' by next to nothing, and Bi's in Bi₂Se₃ by over half."], "values": {"sites": {"Sn": {"isomer_shift_mm_per_s": 2.27, "quadrupole_splitting_mm_per_s": 2.22, "Vzz_1e21_V_per_m2": -25.8, "asymmetry": 0.49, "Vzz_axis": "at 32° to its shortest bond (to Ti)"}}}, "structure": {"origin_choice": 2, "cell": {"a": 5.724, "b": 9.948, "c": 19.56}, "sites": [["Ti", "16g", 0.125, 0.125, 0.2518], ["Sn", "16g", 0.125, 0.125, 0.5408], ["Bi", "16f", 0.125, 0.2934, 0.125]], "relaxed_in": "r²SCAN", "starting_structure": "a calculated one from the Alexandria database"}, "ground_state": {"method": "r²SCAN", "program": "dft", "energy_above_hull_meV_per_atom": 81, "magnetic_order": "none"}, "notes_on_the_results": {"notes": ["By Löwdin's projections, Sn's valence shell holds 1.58 s and 2.74 p electrons, of which the p orbital along the axis of Vzz holds 1.11 electrons, and the two across it 0.81 each on average. These counts move charge from anions to cations, so they compare only between sites with like neighbours, and to about 0.03 electron. In our tests such counts followed large changes of a gradient, but not always those of about 10%. In a few test crystals an s electron was worth about +3.6 mm/s of shift, and a p electron −0.4.", "The remaining notes are on the crystal's structure and ground state.", "Another structure of this formula, one built by analogy in space group Fddd too but with its atoms arranged differently, lies 38 meV per atom below the crystal."]}, "run_times": {"this_property": ["r²SCAN single point with electric field gradients, 2 runs (12 atoms): 10 s (320 k-points) and 24 s (675 k-points) on 16 vCPUs (Intel Xeon).", "r²SCAN single point (12 atoms, 320 k-points): 26 s on 16 vCPUs (Intel Xeon).", "Together these used 16 vCPU-minutes."]}}